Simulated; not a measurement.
{"title": "On GaN(0001), with three Cl for every four top Ga atoms, one Ga atom takes 1 acnac in exchange for the surface's halide", "sort": "ligand exchange", "process": "A model of a step in thermal atomic layer etching. Materials and reagents are varied systematically, so this pair needn't be a known or workable etch.", "surface": "GaN(0001), with three Cl for every four top Ga atoms. The reacting atom is one of the top Ga atoms, chosen for its bonds to Cl. It starts with 3 N and 2 Cl as neighbours, of which no Cl is terminal.", "notation": "Each energy is that of its equation's right side less the left, so it's negative where energy is released. What isn't in square brackets is a gas. acnac is 4-iminopent-2-en-2-olate.", "series": [{"series": "On chlorides, heavier halides and chlorinated surfaces, a metal atom takes 1 acnac in exchange for the surface's halide", "what_changes": "the surface", "here": "GaN(0001), with three Cl for every four top Ga atoms"}, {"series": "On GaN(0001), with three Cl for every four top Ga atoms, one Ga atom takes 1 of an anionic ligand in exchange for the surface's halide", "what_changes": "the ligand", "here": "acnac"}, {"series": "On GaN(0001), with three Cl for every four top Ga atoms, one Ga atom takes one acnac after another", "what_changes": "their number", "here": 1}], "method": {"slab": "The slab was cut from the bulk crystal, with 4 bilayers, and H on three in four of the back's N atoms, which fills its bands. The lowest 2 bilayers and those H are held. For this record DFT relaxed all but the 57 held atoms of the slab's 114 (Ga₄₈N₄₈H₉Cl₉), in a periodic cell of 11.01 by 11.01 Å at 120° (1.05 nm²) that is 32.5 Å high.", "dft": "Plane-wave PAW DFT in our DFT code, with a cutoff of 570 eV (around which the plane waves fade out), a 2×2 mesh of k-points shifted from Γ by 0.5 and 0.5 of a step, Gaussian smearing of 0.02 eV and a dipole correction. Each gas is one molecule in a box, at the same cutoff. Structures were converged on r²SCAN+rVV10's own forces, to 0.03 eV/Å unless a doubt says otherwise, by our optimiser, in which a learned potential only chooses the next point. Each energy is then a single point with a search for lower electronic states, magnetic ones included. The values in HSE06-D3(BJ), rev-vdW-DF2, RPBE and ωB97M-V are such single points on r²SCAN+rVV10's structures, and not those methods' own minima or saddles. RPBE has no dispersion term, so can put a state that dispersion binds, as it does a large adsorbed molecule, far too high.", "search": "Each changed surface was searched with the potential PET-MAD-S 1.6, learned from r²SCAN without spin, with D3(BJ) added, in 144 relaxations from random starts, short hot dynamics, ligands placed anew and hops of anions. Only forms in which every ligand is whole and bonded to the reacting atom, and no other metal atom has moved by over 1.6 Å, were counted. Molecules' shapes and spins were searched with the learned potential OrbMol-v2. DFT relaxed the lowest one or few of each, and its own lowest is given. A lower form may exist."}, "known_errors": ["This sort missed our check against the temperatures at which chlorosilanes and TiCl₄ begin to etch fluoride powders, which tests only an order. Over 17 cases, the energy of an atom's whole removal from one flat face in r²SCAN+rVV10 put 28 of 38 like pairs (74%) in the measured order, where the mark was 75% and chance gives 50%. Those cases rest on seven slabs, and no other ligand or sort of surface was tested.", "A search with twice the effort and another seed led DFT to a form of one of the changed surfaces over 0.1 eV lower in 11 of 46 repeated cases (by up to 1.33 eV). Those repeats were made without any deeper search. On halides, slabs with 1.5 to 2.1 times the atoms changed 12 cases' energies by 0.076 eV on average (2.1% of their mean size), and by at most 0.22. VASP, on the same structures and where it found the same total moments, changed 26 cases' energies by 0.035 eV on average (1.3% of their mean size), and by at most 0.18. A finer k-mesh changed 24 cases' energies by 0.007 eV on average (0.2% of their mean size), and by at most 0.08.", "With two or more ligands on the atom, one search alone can miss a far lower form. ", "Molecules and crystals passed our check of the changes between like cases, against measured or tabulated enthalpies, which include the vibrations that these energies lack. r²SCAN+rVV10's mean errors, with their shares of the enthalpies' mean size, were 0.17 eV (5%) for 19 sublimations of halides, 0.10 eV (9%) for 13 gaseous dimers and adducts, 0.31 eV (33%) for 9 gas reactions that each exchange two to four F for Cl (half of it from InF₃ alone) and 0.33 eV (35%) for 4 reactions that form gaseous acetylacetonates. In the first two groups its values mostly lie above the enthalpies. On r²SCAN+rVV10's structures the four shares were 4, 8, 50 and 52% in HSE06-D3(BJ); 11, 10, 39 and 46% in rev-vdW-DF2; 43, 42, 41 and 53% in RPBE; 4, 5, 35 and 24% in ωB97M-V.", "Energies are electronic ones, extrapolated to no smearing, with no zero-point, thermal or entropy terms and no spin–orbit coupling. They hold for this slab and coverage, and the slab's size wasn't varied for this case.", "These are differences between minima. No barrier was calculated, nor any decomposition of the ligands, and each gas is the one written molecule, though some would condense or form larger ones."], "doubts": ["The slab is undoped, so the field of the crystal's spontaneous polarisation isn't screened by carriers."], "values": [{"quantity": "energy to take up the last ligand from its acid", "definition": "[the starting surface] + Hacnac → [the surface with 1 acnac on its Ga atom and 1 Cl fewer] + HCl", "eV": {"r²SCAN+rVV10": -0.12, "HSE06-D3(BJ)": -0.1, "rev-vdW-DF2": 0.18, "RPBE": 1.37, "ωB97M-V": -0.28}, "agreement": "The 4 methods with dispersion disagree on the sign, and span 0.46 eV, at least twice the size of r²SCAN+rVV10's value. RPBE, without dispersion, has the opposite sign to r²SCAN+rVV10."}], "notes": ["With 1 acnac, 5 of the surface's own Cl have gone to new sites, and that state's energy includes this, on which the methods can differ much."], "states": {"about": "All of these are r²SCAN+rVV10's, unless a key names another method. An atom's number is its place in the cell, and a bonded neighbour is any atom within about 1.3 times the sum of the covalent radii. A slab's gap and edges are those of the whole thin slab at its k-points, surface states and underside included, so they aren't the material's own. Those points omit Γ, so they can overstate even the slab's gap, and serve only to compare states. The dipole is the whole cell's, and is positive where its positive end is on top. Numbers differ from state to state. Positions are those of the reacting atom, its ligands and their bonded neighbours, or of the atoms around a vacancy, with the vacuum along +z.", "each": [{"state": "the starting surface", "formula": "Ga₄₈N₄₈H₉Cl₉", "bonded_neighbours_Å": {"Ga90": "N74 1.95, N78 1.97, N81 1.98, Cl111 2.58, Cl107 2.64"}, "bonds_that_tie_it_to_the_surface_Å": {"Ga90": [1.95, 1.97, 1.98, 2.58, 2.64]}, "bader_charges_e": {"Ga90": 1.68}, "gap_eV": {"r²SCAN+rVV10": 3.03, "HSE06-D3(BJ)": 3.75}, "band_edges_from_the_vacuum_eV": {"r²SCAN+rVV10": {"highest_filled": -7.92, "lowest_empty": -4.89}, "HSE06-D3(BJ)": {"highest_filled": -8.5, "lowest_empty": -4.75}}, "dipole_e_Å": -2.03, "positions_Å": "N74 3.71 -0.10 14.73; N78 3.63 3.10 14.79; N81 6.39 1.68 14.70; Ga90 4.57 1.50 15.44; Cl107 2.76 0.96 17.29; Cl111 6.00 0.35 17.26"}, {"state": "the surface with 1 acnac on its Ga atom and 1 Cl fewer", "formula": "Ga₄₈C₅H₁₇N₄₉OCl₈", "other_starts_relaxed_by_dft_lie_higher_by_eV": [0.0, 0.08, 0.08], "bonded_neighbours_Å": {"Ga90": "O114 1.84, N81 1.94, N78 1.94, N74 1.95"}, "bonds_that_tie_it_to_the_surface_Å": {"Ga90": [1.94, 1.94, 1.95]}, "ligands'_bonds_to_metal_atoms_Å": ["acnac: O114–Ga90 1.84, N120–Ga86 1.91"], "rise_from_its_starting_place_Å": -0.05, "bader_charges_e": {"Ga90": 1.78, "O114": -1.3, "N120": -1.36, "sum over the ligands": -0.55}, "gap_eV": {"r²SCAN+rVV10": 1.82, "HSE06-D3(BJ)": 2.41}, "band_edges_from_the_vacuum_eV": {"r²SCAN+rVV10": {"highest_filled": -6.01, "lowest_empty": -4.19}, "HSE06-D3(BJ)": {"highest_filled": -6.46, "lowest_empty": -4.05}}, "dipole_e_Å": -1.63, "positions_Å": "N74 3.67 0.02 14.75; N78 3.71 3.23 14.80; N81 6.43 1.57 14.74; Ga86 4.58 -1.50 15.56; Ga90 4.60 1.61 15.39; O114 4.65 1.01 17.13; C115 4.61 1.06 18.41; C116 4.60 2.35 19.17; C117 4.62 -0.11 19.14; C118 4.71 -1.42 18.67; C119 4.81 -2.48 19.74; N120 4.70 -1.88 17.43; H121 4.53 3.22 18.53; H122 3.76 2.35 19.87; H123 5.52 2.42 19.76; H124 4.61 0.01 20.21; H125 4.93 -2.03 20.73; H126 3.91 -3.10 19.74; H127 5.66 -3.14 19.54; H128 4.79 -2.89 17.48"}, {"state": "Hacnac", "formula": "C₅H₉NO", "bonded_neighbours_Å": {"H1": "N8 1.02"}, "bader_charges_e": {"H1": 0.51, "O2": -1.21, "N8": -1.28}}, {"state": "HCl", "formula": "HCl", "bonded_neighbours_Å": {"H1": "Cl2 1.28"}, "bader_charges_e": {"H1": 0.29, "Cl2": -0.29}}]}, "run_times": ["r²SCAN+rVV10 relaxation in our DFT code, with the learned potential PET-MAD choosing the steps, 5 runs (114 to 128 atoms): 103 to 628 s each on 16 vCPUs (AMD EPYC).", "r²SCAN+rVV10 single point in our DFT code, with a search for lower electronic states, 5 runs (114 to 128 atoms): 185 to 321 s each on 16 vCPUs (AMD EPYC).", "search for low forms with the learned potential PET-MAD and D3(BJ), 2 runs (114 to 128 atoms): 1,779 to 3,644 s each on 16 vCPUs (AMD EPYC).", "rev-vdW-DF2 single point in our DFT code, with a search for lower electronic states, 2 runs (114 to 128 atoms): 173 to 213 s each on 16 vCPUs (AMD EPYC, Intel Xeon).", "RPBE single point in our DFT code, with a search for lower electronic states, 2 runs (114 to 128 atoms): 128 to 210 s each on 16 vCPUs (AMD EPYC, Intel Xeon 6975P-C).", "HSE06-D3(BJ) single point in our DFT code, with a search for lower electronic states, 2 runs (114 to 128 atoms): 27 to 37 s each on one H100.", "ωB97M-V single point in our DFT code, with a search for lower electronic states, 2 runs (114 to 128 atoms): 77 to 79 s each on one H100.", "search for a molecule's low forms with the learned potential OrbMol-v2, 2 runs (2 to 16 atoms): 9 to 68 s each on 8 vCPUs (AMD EPYC, Intel Xeon).", "r²SCAN+rVV10 relaxation of a molecule in our DFT code, with the learned potential OrbMol-v2 choosing the steps, 2 runs (2 to 16 atoms): 13 to 30 s each on 16 vCPUs (AMD EPYC).", "r²SCAN+rVV10 single point of a molecule in our DFT code, with a search for lower electronic states, 2 runs (2 to 16 atoms): 37 to 53 s each on 8 vCPUs (AMD EPYC).", "rev-vdW-DF2 single point of a molecule in our DFT code, with a search for lower electronic states, 2 runs (2 to 16 atoms): 21 to 33 s each on 8 vCPUs (AMD EPYC).", "RPBE single point of a molecule in our DFT code, with a search for lower electronic states, 2 runs (2 to 16 atoms): 9 to 18 s each on 8 vCPUs (AMD EPYC).", "HSE06-D3(BJ) single point of a molecule in our DFT code, with a search for lower electronic states (16 atoms): 19 s on one H200.", "ωB97M-V single point of a molecule in our DFT code, with a search for lower electronic states (16 atoms): 20 s on one H200.", "HSE06-D3(BJ) single point of a molecule in our DFT code, with a search for lower electronic states (2 atoms): 17 s on 8 vCPUs (AMD EPYC).", "ωB97M-V single point of a molecule in our DFT code, with a search for lower electronic states (2 atoms): 60 s on 8 vCPUs (AMD EPYC)."]}